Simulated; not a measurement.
{"formula": "Er2NiAs2", "space_group": "P6_3/mmc", "property": "surface energy and work function", "of": {"face": "(1 0 -1 4)", "termination": "As, with Er at 0.34 Å beneath it as cut"}, "method": {"name": "r²SCAN on a slab", "program": "our DFT code", "known_error": "In our r²SCAN tests, work functions were 0.2 eV too low on average and up to 0.7 (37 faces of 16 crystals), and five elements' mean surface energies within 21% of measurement; compounds' are untested."}, "notes": ["The slab has no spin, so any moment that Ni would take up at the face is left out.", "The surface stress is rough: in our test on one face of a metal, it went from 0.8 to 1.9 N/m with the mesh and the thickness.", "The cut breaks 14.9 Er–As (2.86 to 2.99 Å), 7.5 Er–Ni (2.99 Å) and 2.5 Ni–As (2.34 Å) bonds per nm², for the two new faces together.", "The slab is bare and stoichiometric. A learned potential (PET-OMat) chose its cut and starting positions, from which r²SCAN relaxed it. A reconstruction may have been missed, and no other thickness was tried.", "The remaining notes are on the crystal's structure and ground state.", "Er is calculated as trivalent, with its 4f electrons held in the core, so their moment and levels are left out. Its PAW file is pslibrary's, regenerated with an added f projector that was set by agreement with VASP."], "structure": {"cell": {"a": 4.049, "c": 14.034}, "sites": [["Er", "4f", "1/3", "2/3", 0.6175], ["Ni", "2b", 0, 0, 0.25], ["As", "2a", 0, 0, 0], ["As", "2c", "1/3", "2/3", 0.25]], "relaxed_in": "r²SCAN", "starting_structure": "a calculated one from the Materials Project", "slab": {"atoms": 50, "thickness_A": 12.4, "surface_cell": {"a": 4.05, "b": 19.84, "gamma": 90.0}}}, "values": {"surface_energy_J_per_m2": 1.22, "work_function_eV": 3.46, "tensile_surface_stress_averaged_over_directions_N_per_m": 1.2, "outer_atoms_move_out_from_slab_middle_A": {"As": -0.11}}, "ground_state": {"method": "r²SCAN", "program": "our DFT code", "energy_above_hull_meV_per_atom": 27, "magnetic_order_without_4f_moments": "none"}, "notes_on_the_results": {"notes": ["Relaxing forms new Ni–As bonds of 2.54 Å in place of severed ones."]}, "run_times": {"this_property": ["The learned potential PET-OMat, first guess at the structure, which DFT may not use (10 atoms): 10 s on 4 vCPUs (AMD EPYC).", "The learned potential PET-OMat, screening and relaxations of candidate slabs, 3 runs (at most 112 atoms): from 37 s (1 face) to 4.7 min (14 faces) on 16 vCPUs, summing to 7.2 min.", "Our DFT code, r²SCAN relaxation in a fixed cell, 4 runs (cell with vacuum): from 20 s (10 atoms, 81 k-points, 4 steps) to 5.6 min (60 atoms, 15 k-points, 6 steps) on 16 vCPUs (Intel Xeon), summing to 9.8 min.", "Our DFT code, r²SCAN single point, 5 runs: from 26 s (20 atoms, 112 k-points, cell with vacuum) to 3.8 min (60 atoms, 28 k-points, cell with vacuum) on 16 vCPUs, summing to 9.6 min.", "Our DFT code, r²SCAN single point, 3 runs (10 atoms): from 33 s (980 k-points) to 4.1 min (1,134 k-points) on 4 vCPUs (Intel Xeon), summing to 5.7 min.", "Together these used 7.5 vCPU-hours.", "These runs were for 4 cuts of its faces together."]}}